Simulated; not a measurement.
{"formula": "Nb2V3As2", "space_group": "C2/m", "property": "magnetic moments under pressure", "method": {"name": "r²SCAN, from cells of slightly less and more volume with the shape and atoms relaxed, at 0 K", "program": "dft", "known_error": "In our tests of r²SCAN on three strongly magnetic metals, the net moment's fall with pressure was within 12% of the measured one in two of them, but three times too small in YFe₂, and in 29 crystals whose d ln m/d ln V was 1 or more, another meta-GGA found no magnetic order in half, and typically differed by a factor of two in the rest."}, "caution": "The crystal's structure or ground state is in some doubt; see the notes after the results.", "structure": {"cell": {"a": 9.66, "b": 3.409, "c": 6.908, "beta": 110.43}, "sites": [["Nb", "4i", 0.396, 0, 0.244], ["V", "2a", 0, 0, 0], ["V", "4i", 0.131, 0, 0.4408], ["As", "4i", 0.326, 0, 0.7959]], "relaxed_in": "r²SCAN", "starting_structure": "a calculated one from the Alexandria database"}, "values": {"log_moment_slope_with_log_volume": 12.1, "hydrostatic_bulk_modulus_GPa": 184}, "ground_state": {"method": "r²SCAN", "program": "dft", "energy_above_hull_meV_per_atom": 85, "magnetic_order": "ferromagnetic", "kind_of_order_is_decided_in_this_method": false}, "notes_on_the_results": {"notes": ["With 2% less and more volume (steps of 0.02 in ln V), and the shape and atoms relaxed, in the same magnetic order, the pressure changes by +3.86 and −3.51 GPa, which is a bulk modulus of 184 GPa. Each 1% of volume changes a by 0.33%, b by 0.27% and c by 0.40%, and the angles too.", "The integral of the spin density's size, which is 0.09 μB per atom, changes by −24.08% when squeezed and by +24.31% when stretched, so d ln m/d ln V is 12.10. The net moment changes by −0.088 and +0.079 μB per formula unit.", "The remaining notes are on the crystal's structure and ground state.", "The magnetic order is undecided, since the lowest states are too close to rank with confidence. DFT often gives a metal weak moments that the real one lacks, so this one's may not be real."]}, "run_times": {"this_property": ["r²SCAN relaxation in a fixed cell, 7 runs (7 atoms, 875 k-points, spin-polarised): from 26 s (2 steps) to 92 s (5 steps) on 16 vCPUs (Intel Xeon), summing to 5.8 min."]}}